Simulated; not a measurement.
{"material": "amorphous In₀.₆Y₀.₄O₀.₉₁N₀.₃₉ on GaAs", "family": "amorphous insulators on silicon, germanium and other cubic channels", "design": {"channel": "GaAs", "host": "In", "guest": "Y", "share": 0.4, "nitrogen": 0.3}, "what": "one periodic stack of amorphous In₀.₆Y₀.₄O₀.₉₁N₀.₃₉ and GaAs(001), with two interfaces", "formula": "Ga48In37Y25As40N28O63", "method": "A stack is periodic, with two abrupt interfaces on GaAs(001), and has no native oxide, interlayer, hydrogen or fixed charge. Both of the channel's faces end in Ga. The insulator has just enough extra anions to take the electrons of the faces' cut bonds. The insulator was melted and quenched between the faces by the learned potential PET-MAD, with every mass set to 25 u, under restraints that keep the channel whole, its back bonds free of anions, the anions apart and the film unpolarised. Then r²SCAN relaxed it for up to about eight steps at one k-point, with the channel's inner planes held, and lined up the two sides by the potentials at their atoms. The insulator's edges are medians over 6 cells of the glass alone, which PET-MAD quenched and r²SCAN relaxed. They are from PBE0 with 1/ε∞ of exact exchange, in one snapshot of PET-MAD's zero-point and 300 K vibrations. The channel's edges are HSE06's at r²SCAN's lattice, with the valence edge raised as spin–orbit coupling raises r²SCAN's. The code is our DFT code, but for the channel's lattice and spin–orbit shift and the glass's ε∞, which are VASP's.", "check_against_measurements": {"summary": "This method failed its check, against internal photoemission from one group on 12 channels and photoemission from seven groups on silicon. Between channels, a change in the insulator's conduction edge over the channel's valence edge was 0.68 eV off (root mean square), where 0.5 was allowed and predicting no change gives 0.70. A change of insulator was 0.69 eV off for electrons, against 0.64, and 0.87 for holes, against 0.92. Without silica, both were about twice as far off as predicting no change. Against internal photoemission, the conduction edges of insulators other than silica lay 0.5 eV too low on silicon, on average, and 0.5 eV too high on germanium. Barriers for holes were 0.7 eV too high on average, and Al₂O₃'s and HfO₂'s on silicon 0.9 to 2.3 eV too high. Nine of the alloy channels weren't compared, SiGe among them. The channel's gap, which the barrier for electrons subtracts, is unchecked, as are the density, the permittivity and the bonds.", "properties": {}}, "caveats": ["The potential feels no long-range field, and it sets where the ions near the interface end up, and so the interface's dipole. Melting eight pairs again in r²SCAN moved their mean barriers by up to 0.7 eV, and the standard errors leave that out.", "A stack has a gap if r²SCAN gives it over 0.3 eV at its one k-point. The others are averaged in, and the mean is unsound if they are the majority.", "By our own rule, a cell is partly crystallised if its cations' strongest Bragg peak is over half a perfect crystal's. Glassy ones have 0.15 to 0.4 of it, and some lie between.", "The hybrid's gaps of these glasses can miss those of real films by about 2 eV either way. Silica's is 9.9 eV against a measured 8.9 (Afanas'ev and Stesmans, 2000)."], "this_stack": {"electron_barrier_ev": -0.322, "hole_barrier_ev": 1.324, "r2scan_gap_at_one_k_point_ev": 0.971}, "mean_of_all_stacks": {"electron_barrier_ev": -0.629, "hole_barrier_ev": 1.632, "percent_with_a_gap": 80.0}, "partly_crystallised": false, "strongest_bragg_peak_of_the_cations": 0.209, "mean_atom_of_the_channel_faces": {"bonds_to_insulator_anions": 1.875, "bonds_to_insulator_cations": 0.0, "bonds_along_the_face": 0.0, "share_with_under_four_bonds": 0.188}, "largest_force_left_ev_angstrom": 0.139, "quench_ps": 14.1, "structure_from_learned_potential": {"lattice_angstrom": [[11.336, 0.0, 0.0], [0.0, 11.336, 0.0], [0.0, 0.0, 34.83]], "sites_fractional": [["Ga", 0.026, 0.0371, 0.4108], ["Ga", 0.2514, 0.2396, 0.3965], ["Ga", 0.0058, 0.5122, 0.4062], ["Ga", 0.207, 0.7374, 0.4076], ["Ga", 0.4948, 0.9952, 0.4049], ["Ga", 0.7781, 0.3231, 0.4111], ["Ga", 0.4638, 0.4602, 0.4136], ["Ga", 0.753, 0.7629, 0.4111], ["As", 0.1231, 0.3782, 0.3645], ["As", 0.3837, 0.119, 0.3609], ["As", 0.1138, 0.8832, 0.367], ["As", 0.3688, 0.6243, 0.3735], ["As", 0.6184, 0.384, 0.3682], ["As", 0.8745, 0.1443, 0.3724], ["As", 0.6287, 0.8772, 0.3672], ["As", 0.8727, 0.6359, 0.3678], ["Ga", 0.9982, 0.2509, 0.3259], ["Ga", 0.2474, 0.9956, 0.3244], ["Ga", 0.9972, 0.7531, 0.3252], ["Ga", 0.2532, 0.503, 0.3267], ["Ga", 0.508, 0.2536, 0.3244], ["Ga", 0.7571, 0.0089, 0.3278], ["Ga", 0.4971, 0.7457, 0.3279], ["Ga", 0.7483, 0.5058, 0.3266], ["As", 0.125, 0.125, 0.2848], ["As", 0.375, 0.375, 0.2848], ["As", 0.125, 0.625, 0.2848], ["As", 0.375, 0.875, 0.2848], ["As", 0.625, 0.125, 0.2848], ["As", 0.875, 0.375, 0.2848], ["As", 0.625, 0.625, 0.2848], ["As", 0.875, 0.875, 0.2848], ["Ga", 0.0, 0.0, 0.2441], ["Ga", 0.25, 0.25, 0.2441], ["Ga", 0.0, 0.5, 0.2441], ["Ga", 0.25, 0.75, 0.2441], ["Ga", 0.5, 0.0, 0.2441], ["Ga", 0.75, 0.25, 0.2441], ["Ga", 0.5, 0.5, 0.2441], ["Ga", 0.75, 0.75, 0.2441], ["As", 0.125, 0.375, 0.2034], ["As", 0.375, 0.125, 0.2034], ["As", 0.125, 0.875, 0.2034], ["As", 0.375, 0.625, 0.2034], ["As", 0.625, 0.375, 0.2034], ["As", 0.875, 0.125, 0.2034], ["As", 0.625, 0.875, 0.2034], ["As", 0.875, 0.625, 0.2034], ["Ga", 0.0, 0.25, 0.1627], ["Ga", 0.25, 0.0, 0.1627], ["Ga", 0.0, 0.75, 0.1627], ["Ga", 0.25, 0.5, 0.1627], ["Ga", 0.5, 0.25, 0.1627], ["Ga", 0.75, 0.0, 0.1627], ["Ga", 0.5, 0.75, 0.1627], ["Ga", 0.75, 0.5, 0.1627], ["As", 0.125, 0.125, 0.1221], ["As", 0.375, 0.375, 0.1221], ["As", 0.125, 0.625, 0.1221], ["As", 0.375, 0.875, 0.1221], ["As", 0.625, 0.125, 0.1221], ["As", 0.875, 0.375, 0.1221], ["As", 0.625, 0.625, 0.1221], ["As", 0.875, 0.875, 0.1221], ["Ga", 0.0038, 0.9974, 0.0784], ["Ga", 0.257, 0.2439, 0.0793], ["Ga", 0.0026, 0.5, 0.0817], ["Ga", 0.2437, 0.7573, 0.0799], ["Ga", 0.4979, 0.0018, 0.0804], ["Ga", 0.7504, 0.2487, 0.0811], ["Ga", 0.5013, 0.4969, 0.0815], ["Ga", 0.7574, 0.7435, 0.0808], ["As", 0.1252, 0.375, 0.0403], ["As", 0.399, 0.1396, 0.0375], ["As", 0.1326, 0.8844, 0.0315], ["As", 0.3743, 0.6262, 0.043], ["As", 0.6314, 0.377, 0.037], ["As", 0.876, 0.1266, 0.0381], ["As", 0.626, 0.8633, 0.0398], ["As", 0.8938, 0.6316, 0.0398], ["Ga", 0.9775, 0.2796, 0.9984], ["Ga", 0.2916, 0.0071, 0.9952], ["Ga", 0.023, 0.7396, 0.9891], ["Ga", 0.2471, 0.509, 0.0015], ["Ga", 0.5803, 0.2371, 0.983], ["Ga", 0.7206, 0.0193, 0.005], ["Ga", 0.4808, 0.7584, 0.9997], ["Ga", 0.7824, 0.4917, 0.0019], ["Y", 0.7244, 0.7029, 0.92], ["In", 0.9724, 0.1429, 0.9131], ["O", 0.3472, 0.339, 0.4284], ["O", 0.1343, 0.193, 0.6581], ["N", 0.882, 0.3908, 0.972], ["O", 0.8523, 0.7302, 0.8698], ["N", 0.3439, 0.4662, 0.6075], ["In", 0.0804, 0.0913, 0.8272], ["O", 0.1161, 0.614, 0.4297], ["Y", 0.6185, 0.6501, 0.4971], ["Y", 0.2288, 0.0327, 0.6337], ["O", 0.3966, 0.0019, 0.7247], ["In", 0.5783, 0.9562, 0.4978], ["O", 0.1479, 0.4451, 0.9054], ["O", 0.8436, 0.1939, 0.5949], ["In", 0.7121, 0.1089, 0.564], ["In", 0.3822, 0.1605, 0.55], ["N", 0.7804, 0.5327, 0.6931], ["O", 0.6315, 0.8729, 0.9267], ["In", 0.2232, 0.0019, 0.7484], ["In", 0.0785, 0.132, 0.5437], ["In", 0.6366, 0.6276, 0.6654], ["O", 0.8812, 0.4523, 0.7879], ["O", 0.554, 0.8032, 0.5328], ["O", 0.5511, 0.4968, 0.4566], ["In", 0.4544, 0.337, 0.6392], ["In", 0.3524, 0.4949, 0.5484], ["O", 0.5344, 0.0674, 0.5467], ["O", 0.1594, 0.8408, 0.9181], ["O", 0.3141, 0.6522, 0.8719], ["N", 0.0612, 0.9076, 0.8439], ["In", 0.7241, 0.0101, 0.8983], ["In", 0.7965, 0.5876, 0.7512], ["In", 0.8934, 0.3325, 0.5592], ["N", 0.322, 0.0907, 0.9481], ["Y", 0.2541, 0.5555, 0.6672], ["O", 0.3547, 0.2616, 0.751], ["O", 0.0102, 0.727, 0.508], ["Y", 0.0032, 0.5218, 0.9373], ["O", 0.1912, 0.9266, 0.6876], ["In", 0.2014, 0.2688, 0.7118], ["O", 0.98, 0.7061, 0.6159], ["Y", 0.492, 0.9689, 0.834], ["O", 0.9465, 0.9219, 0.7419], ["N", 0.75, 0.0192, 0.5102], ["In", 0.9819, 0.8351, 0.8983], ["O", 0.0692, 0.6647, 0.6988], ["Y", 0.3792, 0.8384, 0.6842], ["N", 0.7317, 0.7824, 0.4616], ["O", 0.3616, 0.9047, 0.8778], ["N", 0.8691, 0.7072, 0.7902], ["O", 0.1614, 0.326, 0.8194], ["O", 0.1194, 0.6017, 0.8181], ["N", 0.2372, 0.134, 0.5088], ["Y", 0.1957, 0.329, 0.6153], ["In", 0.6712, 0.8269, 0.5816], ["O", 0.4268, 0.3075, 0.5155], ["N", 0.4561, 0.9992, 0.4549], ["N", 0.6339, 0.6147, 0.7831], ["Y", 0.8933, 0.102, 0.7387], ["Y", 0.2365, 0.2816, 0.9285], ["O", 0.8064, 0.1941, 0.8919], ["O", 0.9198, 0.1644, 0.8007], ["N", 0.3931, 0.921, 0.6263], ["In", 0.7732, 0.3589, 0.9205], ["O", 0.8525, 0.2337, 0.6907], ["O", 0.0756, 0.3029, 0.5703], ["N", 0.3553, 0.6255, 0.7243], ["O", 0.3292, 0.3757, 0.6831], ["Y", 0.9277, 0.5735, 0.836], ["O", 0.1478, 0.4373, 0.738], ["O", 0.1705, 0.8228, 0.7694], ["Y", 0.1658, 0.6276, 0.7545], ["O", 0.6533, 0.3219, 0.8419], ["O", 0.953, 0.0024, 0.4572], ["In", 0.5169, 0.491, 0.9617], ["In", 0.027, 0.8435, 0.6943], ["In", 0.6018, 0.434, 0.7982], ["O", 0.1701, 0.1184, 0.4252], ["In", 0.7209, 0.7704, 0.8253], ["O", 0.8664, 0.483, 0.5943], ["Y", 0.4061, 0.7448, 0.5916], ["N", 0.1309, 0.1515, 0.8824], ["N", 0.6009, 0.6727, 0.6074], ["In", 0.9866, 0.8433, 0.7937], ["O", 0.6214, 0.6611, 0.8677], ["O", 0.5821, 0.3615, 0.7399], ["O", 0.4775, 0.6673, 0.954], ["N", 0.635, 0.0909, 0.9673], ["O", 0.2279, 0.4728, 0.5027], ["Y", 0.9186, 0.6471, 0.5571], ["O", 0.8995, 0.4126, 0.4284], ["In", 0.5958, 0.3597, 0.4975], ["Y", 0.6643, 0.4946, 0.5814], ["N", 0.6969, 0.9572, 0.8371], ["N", 0.9348, 0.7127, 0.9449], ["O", 0.6943, 0.5582, 0.9617], ["Y", 0.9457, 0.1448, 0.6427], ["O", 0.9495, 0.2256, 0.5122], ["O", 0.7087, 0.1209, 0.7552], ["O", 0.7086, 0.265, 0.456], ["In", 0.5294, 0.2698, 0.8837], ["O", 0.3395, 0.4279, 0.9655], ["In", 0.4896, 0.995, 0.9387], ["O", 0.757, 0.5826, 0.5309], ["Y", 0.7249, 0.1478, 0.8172], ["N", 0.0732, 0.028, 0.5936], ["In", 0.2275, 0.0058, 0.9032], ["O", 0.3019, 0.6786, 0.5419], ["O", 0.3531, 0.3049, 0.8753], ["O", 0.1613, 0.6214, 0.9715], ["N", 0.9024, 0.9459, 0.6612], ["O", 0.5331, 0.5123, 0.5349], ["N", 0.4338, 0.7957, 0.8038], ["N", 0.5882, 0.7905, 0.6958], ["O", 0.3126, 0.7107, 0.6427], ["O", 0.5108, 0.141, 0.8043], ["N", 0.4111, 0.4618, 0.8085], ["O", 0.0659, 0.2226, 0.958], ["In", 0.2723, 0.0025, 0.4646], ["Y", 0.0309, 0.3323, 0.7778], ["In", 0.3962, 0.446, 0.7437], ["In", 0.8663, 0.8623, 0.4972], ["O", 0.5543, 0.2013, 0.6727], ["In", 0.7191, 0.9051, 0.6699], ["Y", 0.2396, 0.4763, 0.8516], ["O", 0.5455, 0.088, 0.8864], ["Y", 0.2971, 0.7188, 0.931], ["O", 0.2664, 0.0422, 0.8093], ["Y", 0.5198, 0.1527, 0.738], ["In", 0.4728, 0.6355, 0.8348], ["Y", 0.1794, 0.6673, 0.4925], ["In", 0.9539, 0.8879, 0.6018], ["Y", 0.9489, 0.5589, 0.6534], ["O", 0.2341, 0.8196, 0.4544], ["O", 0.8722, 0.4851, 0.8911], ["Y", 0.3317, 0.2306, 0.813], ["O", 0.3808, 0.8674, 0.9747], ["O", 0.7015, 0.3116, 0.5449], ["N", 0.3611, 0.1866, 0.6098], ["Y", 0.246, 0.8099, 0.8335], ["N", 0.5878, 0.3363, 0.9368], ["O", 0.615, 0.4304, 0.6431], ["O", 0.8925, 0.981, 0.9219], ["In", 0.5076, 0.065, 0.629], ["In", 0.508, 0.7201, 0.7524], ["N", 0.6742, 0.9898, 0.6149], ["In", 0.8342, 0.142, 0.4762], ["O", 0.099, 0.4551, 0.6479], ["In", 0.7042, 0.3482, 0.6915], ["In", 0.2689, 0.3083, 0.4831], ["N", 0.8412, 0.8269, 0.5584], ["N", 0.1004, 0.1534, 0.747]]}, "structure_after_r2scan": {"lattice_angstrom": [[11.336, 0.0, 0.0], [0.0, 11.336, 0.0], [0.0, 0.0, 34.83]], "sites_fractional": [["Ga", 0.0241, 0.0325, 0.4109], ["Ga", 0.2491, 0.2359, 0.3965], ["Ga", 0.0036, 0.5071, 0.4067], ["Ga", 0.2052, 0.7325, 0.4083], ["Ga", 0.4937, 0.9929, 0.4048], ["Ga", 0.7771, 0.318, 0.4121], ["Ga", 0.4601, 0.4528, 0.4141], ["Ga", 0.7489, 0.7593, 0.4115], ["As", 0.1223, 0.376, 0.3648], ["As", 0.3831, 0.1172, 0.361], ["As", 0.114, 0.8801, 0.3673], ["As", 0.3675, 0.6207, 0.3743], ["As", 0.618, 0.3814, 0.3687], ["As", 0.8746, 0.1426, 0.3727], ["As", 0.6285, 0.8757, 0.3672], ["As", 0.8717, 0.6336, 0.3686], ["Ga", 0.9978, 0.2501, 0.3257], ["Ga", 0.2462, 0.994, 0.3245], ["Ga", 0.9958, 0.7512, 0.3254], ["Ga", 0.2525, 0.502, 0.3267], ["Ga", 0.5077, 0.253, 0.3245], ["Ga", 0.7568, 0.0081, 0.3277], ["Ga", 0.4955, 0.744, 0.328], ["Ga", 0.7473, 0.5045, 0.3269], ["As", 0.125, 0.125, 0.2848], ["As", 0.375, 0.375, 0.2848], ["As", 0.125, 0.625, 0.2848], ["As", 0.375, 0.875, 0.2848], ["As", 0.625, 0.125, 0.2848], ["As", 0.875, 0.375, 0.2848], ["As", 0.625, 0.625, 0.2848], ["As", 0.875, 0.875, 0.2848], ["Ga", 0.0, 0.0, 0.2441], ["Ga", 0.25, 0.25, 0.2441], ["Ga", 0.0, 0.5, 0.2441], ["Ga", 0.25, 0.75, 0.2441], ["Ga", 0.5, 0.0, 0.2441], ["Ga", 0.75, 0.25, 0.2441], ["Ga", 0.5, 0.5, 0.2441], ["Ga", 0.75, 0.75, 0.2441], ["As", 0.125, 0.375, 0.2034], ["As", 0.375, 0.125, 0.2034], ["As", 0.125, 0.875, 0.2034], ["As", 0.375, 0.625, 0.2034], ["As", 0.625, 0.375, 0.2034], ["As", 0.875, 0.125, 0.2034], ["As", 0.625, 0.875, 0.2034], ["As", 0.875, 0.625, 0.2034], ["Ga", 0.0, 0.25, 0.1627], ["Ga", 0.25, 0.0, 0.1627], ["Ga", 0.0, 0.75, 0.1627], ["Ga", 0.25, 0.5, 0.1627], ["Ga", 0.5, 0.25, 0.1627], ["Ga", 0.75, 0.0, 0.1627], ["Ga", 0.5, 0.75, 0.1627], ["Ga", 0.75, 0.5, 0.1627], ["As", 0.125, 0.125, 0.1221], ["As", 0.375, 0.375, 0.1221], ["As", 0.125, 0.625, 0.1221], ["As", 0.375, 0.875, 0.1221], ["As", 0.625, 0.125, 0.1221], ["As", 0.875, 0.375, 0.1221], ["As", 0.625, 0.625, 0.1221], ["As", 0.875, 0.875, 0.1221], ["Ga", 0.0045, 0.9948, 0.0786], ["Ga", 0.2548, 0.2469, 0.0791], ["Ga", 0.9979, 0.5034, 0.0807], ["Ga", 0.2434, 0.7561, 0.0797], ["Ga", 0.4996, 0.001, 0.0802], ["Ga", 0.7512, 0.2478, 0.0815], ["Ga", 0.5025, 0.4955, 0.0817], ["Ga", 0.7602, 0.7386, 0.0808], ["As", 0.1223, 0.3758, 0.0399], ["As", 0.3968, 0.1403, 0.0378], ["As", 0.1323, 0.8806, 0.0315], ["As", 0.3713, 0.6206, 0.0437], ["As", 0.6323, 0.3763, 0.0394], ["As", 0.8762, 0.1236, 0.0395], ["As", 0.624, 0.8575, 0.041], ["As", 0.8954, 0.6372, 0.0384], ["Ga", 0.9736, 0.2754, 0.9993], ["Ga", 0.2875, 0.002, 0.9972], ["Ga", 0.0577, 0.7544, 0.9754], ["Ga", 0.2462, 0.5081, 0.9999], ["Ga", 0.5656, 0.2366, 0.9882], ["Ga", 0.7187, 0.0159, 0.0077], ["Ga", 0.4766, 0.7527, 0.0011], ["Ga", 0.7786, 0.4933, 0.0038], ["Y", 0.715, 0.6957, 0.9209], ["In", 0.9623, 0.1319, 0.9137], ["O", 0.3434, 0.3332, 0.4292], ["O", 0.1266, 0.176, 0.6585], ["N", 0.8746, 0.3862, 0.9748], ["O", 0.8375, 0.7148, 0.8696], ["N", 0.3362, 0.4489, 0.6077], ["In", 0.0723, 0.07, 0.8278], ["O", 0.1142, 0.609, 0.43], ["Y", 0.6134, 0.6374, 0.4974], ["Y", 0.2211, 0.016, 0.6335], ["O", 0.3853, 0.9855, 0.724], ["In", 0.5754, 0.9406, 0.4972], ["O", 0.1384, 0.4291, 0.9051], ["O", 0.8355, 0.1797, 0.5955], ["In", 0.7062, 0.0945, 0.5637], ["In", 0.3768, 0.1479, 0.5497], ["N", 0.7721, 0.5136, 0.6942], ["O", 0.6272, 0.8683, 0.9301], ["In", 0.2133, 0.9848, 0.7478], ["In", 0.071, 0.1165, 0.5431], ["In", 0.6308, 0.6106, 0.666], ["O", 0.8707, 0.4343, 0.7896], ["O", 0.548, 0.7895, 0.5333], ["O", 0.5462, 0.4868, 0.4575], ["In", 0.4466, 0.3203, 0.639], ["In", 0.3463, 0.4823, 0.5488], ["O", 0.5284, 0.0537, 0.5464], ["O", 0.1438, 0.8398, 0.9327], ["O", 0.3044, 0.6352, 0.8713], ["N", 0.0558, 0.884, 0.8438], ["In", 0.7168, 0.9955, 0.8967], ["In", 0.7868, 0.5694, 0.7521], ["In", 0.8851, 0.3172, 0.5594], ["N", 0.3168, 0.0839, 0.9498], ["Y", 0.2493, 0.539, 0.6656], ["O", 0.3449, 0.2433, 0.7512], ["O", 0.0061, 0.7149, 0.5089], ["Y", 0.9982, 0.5099, 0.9382], ["O", 0.1822, 0.9083, 0.6868], ["In", 0.1912, 0.2518, 0.7122], ["O", 0.9701, 0.6918, 0.6171], ["Y", 0.4759, 0.9517, 0.8362], ["O", 0.9373, 0.901, 0.7416], ["N", 0.7462, 0.0056, 0.5104], ["In", 0.9735, 0.8208, 0.8959], ["O", 0.0584, 0.6469, 0.6988], ["Y", 0.3723, 0.8217, 0.6838], ["N", 0.7227, 0.7746, 0.4623], ["O", 0.3363, 0.8775, 0.8802], ["N", 0.8574, 0.6885, 0.7912], ["O", 0.1505, 0.3089, 0.8195], ["O", 0.112, 0.59, 0.8179], ["N", 0.2317, 0.1222, 0.5091], ["Y", 0.1878, 0.3126, 0.6154], ["In", 0.6661, 0.8119, 0.5815], ["O", 0.4197, 0.2972, 0.5161], ["N", 0.4526, 0.9881, 0.4547], ["N", 0.6239, 0.5976, 0.7851], ["Y", 0.8847, 0.0807, 0.7384], ["Y", 0.2296, 0.2711, 0.929], ["O", 0.7934, 0.1819, 0.896], ["O", 0.9086, 0.1412, 0.8011], ["N", 0.3871, 0.9057, 0.6268], ["In", 0.7657, 0.3476, 0.9243], ["O", 0.8446, 0.2158, 0.6911], ["O", 0.067, 0.2848, 0.571], ["N", 0.3467, 0.6061, 0.7247], ["O", 0.321, 0.358, 0.6832], ["Y", 0.9178, 0.5567, 0.8373], ["O", 0.1335, 0.4167, 0.7388], ["O", 0.1607, 0.8034, 0.768], ["Y", 0.1548, 0.6059, 0.7533], ["O", 0.6411, 0.2992, 0.8413], ["O", 0.9488, 0.9923, 0.4564], ["In", 0.5086, 0.4868, 0.9573], ["In", 0.0181, 0.8257, 0.6933], ["In", 0.5925, 0.4146, 0.7985], ["O", 0.1678, 0.1145, 0.4254], ["In", 0.7075, 0.7526, 0.8254], ["O", 0.86, 0.4679, 0.5948], ["Y", 0.4017, 0.7327, 0.5913], ["N", 0.1206, 0.1337, 0.8829], ["N", 0.5967, 0.6591, 0.6085], ["In", 0.978, 0.8212, 0.793], ["O", 0.604, 0.6496, 0.8709], ["O", 0.5736, 0.343, 0.7405], ["O", 0.4708, 0.6637, 0.9548], ["N", 0.6281, 0.0931, 0.9731], ["O", 0.2198, 0.4611, 0.5034], ["Y", 0.914, 0.6313, 0.5573], ["O", 0.8976, 0.4084, 0.4298], ["In", 0.5895, 0.3478, 0.4978], ["Y", 0.6581, 0.4807, 0.5818], ["N", 0.6818, 0.9391, 0.8373], ["N", 0.9364, 0.7014, 0.9426], ["O", 0.6855, 0.5539, 0.9637], ["Y", 0.9376, 0.129, 0.643], ["O", 0.9401, 0.2095, 0.5127], ["O", 0.6982, 0.0994, 0.7535], ["O", 0.7062, 0.2563, 0.4566], ["In", 0.5225, 0.2551, 0.8854], ["O", 0.3356, 0.4172, 0.966], ["In", 0.491, 0.9968, 0.9444], ["O", 0.7516, 0.5697, 0.5317], ["Y", 0.7095, 0.1268, 0.815], ["N", 0.0675, 0.0113, 0.5932], ["In", 0.2177, 0.995, 0.9069], ["O", 0.2957, 0.6651, 0.5426], ["O", 0.3449, 0.2878, 0.8757], ["O", 0.1706, 0.6213, 0.9681], ["N", 0.8935, 0.931, 0.6615], ["O", 0.5269, 0.5015, 0.5357], ["N", 0.4281, 0.7795, 0.8044], ["N", 0.5804, 0.7733, 0.6968], ["O", 0.3068, 0.6948, 0.6419], ["O", 0.4992, 0.1185, 0.804], ["N", 0.4015, 0.4426, 0.8086], ["O", 0.0569, 0.2145, 0.9583], ["In", 0.2686, 0.9954, 0.4638], ["Y", 0.0173, 0.3111, 0.7786], ["In", 0.389, 0.4272, 0.7434], ["In", 0.8613, 0.849, 0.4978], ["O", 0.5479, 0.1857, 0.6731], ["In", 0.7092, 0.8904, 0.6699], ["Y", 0.2294, 0.4598, 0.8514], ["O", 0.5332, 0.0718, 0.8885], ["Y", 0.307, 0.7277, 0.9265], ["O", 0.2576, 0.0229, 0.8097], ["Y", 0.5087, 0.1338, 0.7372], ["In", 0.4639, 0.6161, 0.8347], ["Y", 0.1753, 0.6573, 0.4926], ["In", 0.9462, 0.8733, 0.6022], ["Y", 0.9408, 0.5424, 0.654], ["O", 0.2315, 0.8126, 0.4555], ["O", 0.866, 0.4705, 0.8929], ["Y", 0.3225, 0.214, 0.8131], ["O", 0.3821, 0.8665, 0.9775], ["O", 0.6924, 0.2983, 0.5459], ["N", 0.3552, 0.1706, 0.6097], ["Y", 0.2362, 0.7879, 0.8297], ["N", 0.5789, 0.3264, 0.9386], ["O", 0.6059, 0.4151, 0.6432], ["O", 0.8856, 0.9665, 0.9198], ["In", 0.5011, 0.0495, 0.6275], ["In", 0.4986, 0.7031, 0.7526], ["N", 0.668, 0.975, 0.6149], ["In", 0.8279, 0.1279, 0.4752], ["O", 0.0921, 0.4402, 0.6477], ["In", 0.6943, 0.3288, 0.6911], ["In", 0.2623, 0.2973, 0.4834], ["N", 0.8357, 0.8114, 0.5586], ["N", 0.091, 0.1339, 0.7476]]}, "definitions": "The barrier for holes is the channel's valence edge less the insulator's, and that for electrons is the insulator's conduction edge less the channel's. By our own rule, the glass's valence edge passes over one filled level for every 20 anions, which in oxides usually puts it 0.2 to 0.7 eV under the highest, and with nitrogen can put it further. Its conduction edge passes over up to as many empty levels that are spread over fewer than ten atoms.", "run_times": ["r²SCAN and HSE06 on the channel's crystal in our DFT code (8 atoms): 46 s on 16 vCPUs (Intel Xeon).", "melt, quench and vibrations of the glass with PET-MAD, 6 runs (115 atoms): 1,806 to 2,741 s each on 4 vCPUs (AMD EPYC).", "r²SCAN relaxation of the glass in our DFT code, 6 runs (115 atoms): 207 to 934 s each on 16 vCPUs (AMD EPYC, Intel Xeon).", "levels of the glass in our DFT code, once with HSE06 and twice with dielectric-dependent PBE0, 6 runs (115 atoms): 429 to 728 s each on 16 vCPUs (AMD EPYC, Intel Xeon).", "melt and quench of the insulator on the channel with PET-MAD, 10 runs (241 atoms): 912 to 1,546 s each on 16 vCPUs (AMD EPYC).", "r²SCAN relaxation of the stack in our DFT code, 10 runs (241 atoms): 264 to 825 s each on 16 vCPUs (AMD EPYC, Intel Xeon)."]}